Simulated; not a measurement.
{"formula": "Nb6AlSn", "space_group": "Pm-3", "property": "Mössbauer parameters", "of": {"nucleus": "119Sn"}, "method": {"name": "r²SCAN", "program": "dft", "known_error": "In our tests its isomer shifts missed 27 measured ones by 0.12 mm/s on average, and its splittings were typically a quarter off, and too large for tin(II)."}, "notes": ["The parameters are for atoms at rest. Velocities are for the γ ray of 23.87 keV.", "The hyperfine field rests on the calculated magnetic order, leaves out its orbital and dipolar parts, and isn't given as a value. At Sb in Pd₂MnSb it was 15% too large (Phys. Rev. C 13, OSTI 7362589).", "The isomer shift is against CaSnO₃ or SnO₂, from the density at the nucleus by a straight line that is fitted to the measured shifts of 27 sites. How well it ranks similar crystals hasn't been tested.", "The values leave out spin–orbit coupling."], "caution": "The crystal's structure or ground state is in some doubt; see the notes after the results.", "structure": {"cell": {"a": 5.245}, "sites": [["Nb", "6f", 0.2411, 0, 0.5], ["Al", "1a", 0, 0, 0], ["Sn", "1b", 0.5, 0.5, 0.5]], "relaxed_in": "r²SCAN", "starting_structure": "a calculated one from the Materials Project"}, "values": {"sites": {"Sn": {"isomer_shift_mm_per_s": 1.43, "quadrupole_splitting_mm_per_s": 0, "contact_hyperfine_field_T": null}}}, "ground_state": {"method": "r²SCAN", "program": "dft", "energy_above_hull_meV_per_atom": 23, "magnetic_order": "ferromagnetic", "kind_of_order_is_decided_in_this_method": false}, "notes_on_the_results": {"notes": ["At Sn the calculation gives a contact hyperfine field of −2.1 T, counted as positive along the crystal's net spin moment.", "By Löwdin's projections, Sn's valence shell holds 1.18 s and 3.01 p electrons. These counts move charge from anions to cations, so they compare only between sites with like neighbours, and to about 0.03 electron. In a few test crystals an s electron was worth about +3.6 mm/s of shift, and a p electron −0.4.", "The remaining notes are on the crystal's structure and ground state.", "The magnetic order is undecided, since the lowest states are too close to rank with confidence. DFT often gives a metal weak moments that the real one lacks, so this one's may not be real."]}, "run_times": {"this_property": ["r²SCAN single point with electric field gradients, 2 runs (8 atoms, spin-polarised): 21 s (1,372 k-points) and 25 s (2,662 k-points) on 16 vCPUs (AMD EPYC).", "r²SCAN single point (8 atoms, 686 k-points, spin-polarised): 43 s on 4 vCPUs (AMD EPYC).", "Together these used 15 vCPU-minutes."]}}